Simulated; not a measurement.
{"formula": "Nd2CuO4", "space_group": "I4/mmm", "property": "the band gap in LAK, TASK, mTASK or HLE17, semilocal stand-ins for a hybrid", "method": {"name": "a meta-GGA made for gaps, starting from the crystal as relaxed in r²SCAN+U (U = 3 eV on Cu)", "program": "VASP 6.6.1", "settings": {"functional": "mTASK"}, "run_in": "mTASK", "in_general": "Each meta-GGA is self-consistent on the ground state's structure and magnetic order, without spin–orbit coupling. In our tests against measured gaps, mean errors for s–p semiconductors and wide-gap insulators were: TASK +0.1 and −0.5 eV, mTASK +0.4 and +0.5, LAK −0.2 and −2.4, HLE17 −0.3 and −1.7, and r²SCAN −0.6 and −2.5. All were low for oxides with empty d shells, and TASK averaged −0.7 in oxides and fluorides. VASP gives the levels, and our own scripts find the band edges. Any check in GPAW calls Libxc through a wrapper of our own for LAK and HLE17, and makes some of its PAW files afresh.", "caveats": ["Our PAW files hold the 4f electrons of Nd in the core, as those of a trivalent ion, so its 4f moments and levels are left out unless a method treats that shell by name."]}, "values": {"band_gap_in_mTASK_in_eV": 0.52, "excess_of_the_least_direct_gap_over_the_band_gap_in_mTASK_in_eV": 0.7}, "structure": {"cell": {"a": 3.957, "c": 12.247}, "sites": [["Nd", "4e", 0, 0, 0.351], ["Cu", "2a", 0, 0, 0], ["O", "4c", 0, 0.5, 0], ["O", "4d", 0, 0.5, 0.25]], "relaxed_in": "r²SCAN+U (U = 3 eV on Cu)", "starting_structure": "a measured one from the Crystallography Open Database"}, "notes_on_the_results": {"notes": ["Band gap in mTASK, by VASP, on the structure and in the magnetic order that r²SCAN+U gave: 0.52 eV, indirect. The least direct gap is 1.21 eV. That is in the zone of the magnetic cell, which is twice as large as the crystal's primitive cell and folds its bands. It has no U, but was started by a run in r²SCAN with one, in the ground state's filling of the d orbitals, and kept that filling.", "Band gap in r²SCAN+U itself, by our DFT code in the ground state: 0.85 eV, indirect.", "Moments within atomic spheres in mTASK: Cu 0.53 μB (r²SCAN+U has 0.56)."]}, "run_times": {"this_calculation": ["VASP, mTASK ground state and band-edge search, including its r²SCAN+U start (14 atoms, 120 k-points, spin-polarised): 23 min on 16 vCPUs (AMD EPYC)."]}}